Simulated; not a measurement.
{"formula": "MnO2", "space_group": "Pnma", "property": "infrared spectrum", "method": {"name": "r²SCAN+U (U = 1.7 eV on Mn), from the harmonic vibrations at Γ and the Born charges, with those charges from Berry phases, and with the electronic permittivity in HSE06", "program": "dft", "known_error": "In our tests of r²SCAN on 200 measured infrared and Raman lines of 41 crystals, half of the frequencies were within 1.6% and nine in ten within 7%, soft ones worst, but no intensity was compared with a measurement; none of those tests was on a magnet."}, "notes": ["In our tests HSE06's electronic permittivity was 5% below the measured one in MnO, and 7 to 25% below PBEsol+U's in four oxides.", "By symmetry, the optical modes are 6Ag + 3B1g + 6B2g + 3B3g, seen in Raman spectra alone; 5B1u + 2B2u + 5B3u, seen in infrared spectra alone; and 3Au, seen in neither.", "Only a few kinds of bond are examined in naming a mode's motion, so it may also stretch others.", "The lines are at their harmonic, transverse frequencies. Stability away from Γ wasn't calculated. Intensities are areas, averaged over directions and for a mole of the formula as it's written. A relative one has the largest as 100, and is null where symmetry forbids the line. Brackets give the direction of the field that is absorbed. Only the main shares of the kinetic energy are given.", "The remaining notes are on the crystal's structure and ground state.", "In our tests on oxides, the gap in r²SCAN with a U missed measured ones by 0.5 eV on average, and was about as often too wide as too narrow.", "r²SCAN+U can choose the wrong magnetic order, or give one to a crystal that really has none."], "caution": "Some of these results are doubtful; see the notes after them.", "structure": {"cell": {"a": 9.24, "b": 2.863, "c": 4.52}, "sites": [["Mn", "4c", 0.1347, 0.25, 0.0285], ["O", "4c", 0.28, 0.25, 0.3211], ["O", "4c", 0.4655, 0.25, 0.7145]], "relaxed_in": "r²SCAN+U (U = 1.7 eV on Mn)", "starting_structure": "a measured one from the Crystallography Open Database"}, "values": {"infrared_active_lines": 12, "strongest_line_cm-1": 498, "its_intensity_km_per_mol": 983, "total_intensity_km_per_mol": 3565, "highest_polar_longitudinal_frequency_cm-1": 823, "lines": [{"frequency_cm-1": 58, "symmetry": "Ag", "relative_intensity": null, "raman_active": true, "kinetic_energy": "O 54%, Mn 46%"}, {"frequency_cm-1": 171, "symmetry": "Au", "relative_intensity": null, "raman_active": false, "kinetic_energy": "Mn 74%, O 26%"}, {"frequency_cm-1": 194, "symmetry": "B3g", "relative_intensity": null, "raman_active": true, "kinetic_energy": "Mn 74%, O 26%"}, {"frequency_cm-1": 240, "symmetry": "B1u (∥ c)", "relative_intensity": 0, "raman_active": false, "kinetic_energy": "O 93%"}, {"frequency_cm-1": 254, "symmetry": "B3u (∥ a)", "relative_intensity": 2, "raman_active": false, "kinetic_energy": "Mn 62%, O 38%"}, {"frequency_cm-1": 257, "symmetry": "B1g", "relative_intensity": null, "raman_active": true, "kinetic_energy": "Mn 91%"}, {"frequency_cm-1": 280, "symmetry": "B1u (∥ c)", "relative_intensity": 2, "raman_active": false, "kinetic_energy": "Mn 68%, O 32%"}, {"frequency_cm-1": 281, "symmetry": "B2g", "relative_intensity": null, "raman_active": true, "kinetic_energy": "Mn 62%, O 38%"}, {"frequency_cm-1": 297, "symmetry": "Ag", "relative_intensity": null, "raman_active": true, "kinetic_energy": "O 62%, Mn 38%"}, {"frequency_cm-1": 323, "symmetry": "B2g", "relative_intensity": null, "raman_active": true, "kinetic_energy": "Mn 61%, O 39%"}, {"frequency_cm-1": 383, "symmetry": "B3u (∥ a)", "relative_intensity": 20, "raman_active": false, "kinetic_energy": "O 85%, Mn 15%"}, {"frequency_cm-1": 404, "symmetry": "Ag", "relative_intensity": null, "raman_active": true, "kinetic_energy": "Mn 76%, O 24%"}, {"frequency_cm-1": 421, "symmetry": "B2g", "relative_intensity": null, "raman_active": true, "kinetic_energy": "O 54%, Mn 46%"}, {"frequency_cm-1": 478, "symmetry": "Au", "relative_intensity": null, "raman_active": false, "kinetic_energy": "O 75%, Mn 25%", "motion": "stretches Mn–O"}, {"frequency_cm-1": 491, "symmetry": "B2u (∥ b)", "relative_intensity": 96, "raman_active": false, "kinetic_energy": "O 76%, Mn 24%", "motion": "stretches Mn–O"}, {"frequency_cm-1": 498, "symmetry": "B3u (∥ a)", "relative_intensity": 100, "raman_active": false, "kinetic_energy": "O 78%, Mn 22%", "motion": "stretches Mn–O"}, {"frequency_cm-1": 508, "symmetry": "B3g", "relative_intensity": null, "raman_active": true, "kinetic_energy": "O 75%, Mn 25%", "motion": "stretches Mn–O"}, {"frequency_cm-1": 519, "symmetry": "B2u (∥ b)", "relative_intensity": 55, "raman_active": false, "kinetic_energy": "O 88%", "motion": "stretches Mn–O"}, {"frequency_cm-1": 527, "symmetry": "B1g", "relative_intensity": null, "raman_active": true, "kinetic_energy": "O 93%", "motion": "stretches Mn–O"}, {"frequency_cm-1": 538, "symmetry": "B1g", "relative_intensity": null, "raman_active": true, "kinetic_energy": "O 98%", "motion": "stretches Mn–O"}, {"frequency_cm-1": 539, "symmetry": "Au", "relative_intensity": null, "raman_active": false, "kinetic_energy": "O 99%", "motion": "stretches Mn–O"}, {"frequency_cm-1": 545, "symmetry": "B2g", "relative_intensity": null, "raman_active": true, "kinetic_energy": "O 93%", "motion": "stretches Mn–O"}, {"frequency_cm-1": 545, "symmetry": "B3g", "relative_intensity": null, "raman_active": true, "kinetic_energy": "O 98%"}, {"frequency_cm-1": 547, "symmetry": "Ag", "relative_intensity": null, "raman_active": true, "kinetic_energy": "O 85%"}, {"frequency_cm-1": 557, "symmetry": "B1u (∥ c)", "relative_intensity": 12, "raman_active": false, "kinetic_energy": "O 74%, Mn 26%"}, {"frequency_cm-1": 597, "symmetry": "B3u (∥ a)", "relative_intensity": 11, "raman_active": false, "kinetic_energy": "O 63%, Mn 37%"}, {"frequency_cm-1": 610, "symmetry": "Ag", "relative_intensity": null, "raman_active": true, "kinetic_energy": "O 82%, Mn 18%"}, {"frequency_cm-1": 611, "symmetry": "B2g", "relative_intensity": null, "raman_active": true, "kinetic_energy": "O 90%"}, {"frequency_cm-1": 668, "symmetry": "B1u (∥ c)", "relative_intensity": 0, "raman_active": false, "kinetic_energy": "O 75%, Mn 25%", "motion": "stretches Mn–O"}, {"frequency_cm-1": 678, "symmetry": "Ag", "relative_intensity": null, "raman_active": true, "kinetic_energy": "O 94%", "motion": "stretches Mn–O"}, {"frequency_cm-1": 682, "symmetry": "B1u (∥ c)", "relative_intensity": 41, "raman_active": false, "kinetic_energy": "O 88%", "motion": "stretches Mn–O"}, {"frequency_cm-1": 736, "symmetry": "B3u (∥ a)", "relative_intensity": 24, "raman_active": false, "kinetic_energy": "O 99%", "motion": "stretches Mn–O"}, {"frequency_cm-1": 813, "symmetry": "B2g", "relative_intensity": null, "raman_active": true, "kinetic_energy": "O 85%, Mn 15%", "motion": "stretches Mn–O"}]}, "ground_state": {"method": "r²SCAN+U", "program": "dft", "energy_above_hull_meV_per_atom": 0, "magnetic_order": "antiferromagnetic"}, "notes_on_the_results": {"notes": ["The second strongest line, at 491 cm⁻¹, is 96% as strong as the strongest, so a small error could make them change places.", "The Born charges, as means over directions and each element's atoms, are 4.52 for Mn and −2.26 for O. A line's dipole needn't follow from the mean Born charges, since their principal values run from 2.62 to 5.55 for Mn and from −4.00 to −0.67 for O."]}, "run_times": {"this_property": ["r²SCAN+U finite-difference Γ-point phonons with their ground state (12 atoms, 150 k-points, spin-polarised): 2.3 min on 16 vCPUs (AMD EPYC).", "r²SCAN+U single point with Berry-phase polarisation, 13 runs (12 atoms, 280 k-points, spin-polarised): 12 to 22 s each on 16 vCPUs (AMD EPYC), summing to 3.8 min.", "HSE06 single point (12 atoms, 32 k-points, spin-polarised): 18 s on 16 vCPUs (AMD EPYC).", "HSE06 DFPT permittivity and Born charges with their ground state (12 atoms, 32 k-points, further k-points of its own for the field's response, spin-polarised): 2.6 min on 16 vCPUs (AMD EPYC).", "Together these used 2.4 vCPU-hours."]}}